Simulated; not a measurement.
{"formula": "SnBi", "space_group": "I-4m2", "property": "optical response and colour of a metal", "method": {"name": "r²SCAN+rVV10", "program": "dft", "known_error": "In our tests on 21 metals, its reflectance near 633 nm missed the measured one by 4 percentage points in the median, but by 19 to 28 in copper, TiN and AuAl₂, and in an earlier test by 38 in VN."}, "notes": ["The spectrum is that of independent particles, without local fields or spin–orbit coupling. The free electrons' damping isn't calculated, but taken as 0.1 eV. The transitions between bands are smeared by 0.1 eV, and their lifetimes, which would smooth peaks and dips, are left out.", "A reflectance is a flat surface's at normal incidence, and the colour is that of its mirror reflection in daylight. They and ε are means over polarisations. The film is free-standing and has that mean ε, and the sunlight is AM1.5G. The sphere is far smaller than the wavelength, and a value for a range is a mean over photon energy.", "The lowest plasmon is taken as the first energy at which ε₁ rises through zero with an ε₂ under 2, or under 5 if that zero is sharp. The strongest peak of energy loss can lie far higher. Over 8 eV ε₁ often grazes zero, so the plasmon can be many eV wide, and another zero could have counted. Its energy hasn't been tested against measurement."], "caution": "The crystal's structure or ground state is in some doubt; see the notes after the results.", "values": {"unscreened_plasma_energy_of_free_electrons_eV": 8.69, "least_unscreened_plasma_energy_over_polarisations_eV": 8.41, "polarisation_of_plasmon_and_onset": "none, as they are those of the mean ε", "lowest_plasmon_eV": 14.26, "interband_onset_eV": null, "reflectance_percent": {"450 nm": 84, "550 nm": 86, "633 nm": 87, "650 nm": 87}, "permittivity_at_633_nm": {"ε1": -32, "ε2": 15}, "interband_ε2": {"0.5 eV": 104, "0.75 eV": 67, "1 eV": 62, "1.25 eV": 38, "1.5 eV": 28, "2 eV": 13, "3 eV": 4.7, "5 eV": 4.2}, "plasmonic_quality_−ε1/ε2_at_633_nm": 2.1, "colour_CIELAB": {"L*": 94, "a*": 0, "b*": 1, "C*": 1}, "sunlight_absorbed_by_an_opaque_piece_percent": 14, "daylight_through_a_10_nm_film_percent": 20, "width_of_hyperbolic_range_eV": 0.0, "absorption_of_a_small_sphere_in_water_um2_per_um3": {"400 to 700 nm": 7.3, "700 to 1350 nm": 1.3}, "mean_interband_ε2_from_800_to_2500_nm": 56}, "structure": {"cell": {"a": 6.11, "c": 3.251}, "sites": [["Sn", "2a", 0, 0, 0], ["Bi", "2c", 0, 0.5, 0.25]], "relaxed_in": "r²SCAN+rVV10", "starting_structure": "a calculated one from the Materials Project"}, "ground_state": {"method": "r²SCAN+rVV10", "program": "dft", "energy_above_hull_meV_per_atom": 91, "magnetic_order": "none"}, "notes_on_the_results": {"notes": ["The free electrons' plasma energy is 8.69 eV (8.8 across c and 8.4 along c). With the transitions between bands, the lowest plasmon lies at 14.26 eV, where the mean ε₁ rises through zero and ε₂, with the free electrons' part, is 0.36.", "Up to 8 eV, the mean ε₂ of the transitions between bands has a local peak of 9.2 at 4.1 eV. It is already over 1 at 0.3 eV, the lowest energy that is looked at, so no onset is given. A clear window, in which it stays under 1 just above the plasmon, is looked for only where the plasmon lies under 5 eV.", "At 633 nm, by axis, ε is −34 + 11i across c and −26 + 23i along c. Depending on the polarisation, it reflects 90% across c and 79% along c, a contrast of 11 points.", "Between 0.5 and 5 eV, a small sphere of it in water absorbs with its most prominent peak at 3.77 eV, where its cross-section for each volume is 88 μm² per μm³ and ε is −4.0 + 3.4i for the polarisation that absorbs most. The sphere's plasmon needs ε₁ near −3.5 and a small ε₂.", "The remaining notes are on the crystal's structure and ground state.", "Another structure of this formula, one built by analogy in space group Fm-3m, lies 23 meV per atom below the crystal."]}, "run_times": {"this_property": ["r²SCAN+rVV10 single point with independent-particle optics (2 atoms, 1,029 k-points, 34 bands, k·p interpolation between the k-points): 27 s on 4 vCPUs (AMD EPYC)."]}}